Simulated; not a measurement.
{"formula": "Rb6OBr4", "space_group": "R-3c", "property": "Seebeck coefficient against doping and temperature", "of": {"carriers": "electrons"}, "method": {"name": "Boltzmann equation at a constant relaxation time, on HSE06's bands with spin–orbit coupling, as our own script fitted them to its levels and r²SCAN's", "program": "The DFT code and BoltzTraP2 26.3.1", "known_error": "In our only tests with gaps over 1 eV in r²SCAN, on three oxides and TiCoSb, whose gaps reach 2.2 eV, it fell short of all 14 measured coefficients, typically by a third. Our checks add no k-points between the lines that a note describes, so a value can occasionally be off by several times what they show, above all where many bands cross near an edge, as in a supercell."}, "notes": ["Each mass is that of one parabolic band with as many electrons and the same conductivity or Seebeck coefficient.", "The values without an axis are for grains of all orientations side by side.", "While one sign of carrier conducts, the coefficient depends on how the relaxation time changes with energy, and not on its length. The second set of values has scattering in proportion to the density of states, which in doped crystals missed measurements by more, nearly always falling short, and sometimes had the wrong sign.", "The highest power factor is sought among the dopings of 10¹⁷ to 10²¹ per cm³ that give the coefficient the carriers' own sign, and leave the Fermi level within 0.5 eV of the gap.", "Doping only moves the Fermi level in the static crystal's bands, which is crude at 10²¹ per cm³. Phonon drag and polarons are left out, and whether the crystal can be so doped or so heated isn't calculated.", "The remaining notes are on the crystal's structure and ground state.", "The gap in r²SCAN+rVV10 is typically 20 to 30% too narrow, by our tests."], "caution": "Some of these results are doubtful; see the notes after them.", "structure": {"cell": {"a": 12.864, "c": 16.465}, "sites": [["Rb", "36f", 0.0253, 0.1823, 0.4041], ["O", "6b", 0, 0, 0], ["Br", "6a", 0, 0, 0.25], ["Br", "18e", 0.3711, 0, 0.25]], "relaxed_in": "r²SCAN+rVV10", "starting_structure": "a measured one from the Crystallography Open Database"}, "values": {"net_doping_per_cm3": [1e+18, 1e+19, 1e+20, 1e+21], "seebeck_coefficient_microvolt_per_K": {"300 K": [-370, -183, -54, null], "600 K": [-460, -266, -102, null], "900 K": [-514, -318, -140, null]}, "seebeck_coefficient_with_scattering_by_density_of_states_microvolt_per_K": {"300 K": [-324, -143, -32, null], "600 K": [-412, -220, -67, null], "900 K": [-463, -268, -98, null]}, "seebeck_coefficient_by_axis_microvolt_per_K": {"a": {"300 K": [-370, -183, -54, null], "600 K": [-460, -266, -102, null], "900 K": [-514, -318, -140, null]}, "c": {"300 K": [-370, -182, -54, null], "600 K": [-460, -266, -102, null], "900 K": [-514, -318, -140, null]}}, "conductivity_over_relaxation_time_1e18_per_ohm_m_s": {"300 K": [0.072, 0.72, 6.7, null], "600 K": [0.07, 0.69, 6.6, null], "900 K": [0.068, 0.67, 6.4, null]}, "conductivity_over_relaxation_time_by_axis_1e18_per_ohm_m_s": {"a": {"300 K": [0.073, 0.72, 6.8, null], "600 K": [0.071, 0.7, 6.7, null], "900 K": [0.068, 0.68, 6.5, null]}, "c": {"300 K": [0.071, 0.7, 6.5, null], "600 K": [0.068, 0.68, 6.4, null], "900 K": [0.066, 0.66, 6.3, null]}}, "fermi_level_above_the_conduction_band_bottom_eV": {"300 K": [-0.04, 0.03, 0.19, null], "600 K": [-0.15, -0.02, 0.18, null], "900 K": [-0.27, -0.08, 0.16, null]}, "conductivity_mass_in_electron_masses": {"300 K": [0.39, 0.39, 0.42, null], "600 K": [0.4, 0.41, 0.43, null], "900 K": [0.42, 0.42, 0.44, null]}, "seebeck_mass_in_electron_masses": {"300 K": [0.38, 0.38, 0.39, null], "600 K": [0.39, 0.39, 0.4, null], "900 K": [0.39, 0.39, 0.4, null]}, "highest_power_factor_over_relaxation_time_1e10_W_per_m_K2_s": {"300 K": 2.6, "600 K": 7.1, "900 K": 13}, "doping_at_that_power_factor_per_cm3": {"300 K": 2e+19, "600 K": 6e+19, "900 K": 1e+20}, "seebeck_coefficient_at_that_power_factor_microvolt_per_K": {"300 K": -134, "600 K": -134, "900 K": -135}, "gap_of_these_bands_eV": 2.86}, "ground_state": {"method": "r²SCAN+rVV10", "program": "dft", "energy_above_hull_meV_per_atom": 0, "magnetic_order": "none"}, "notes_on_the_results": {"notes": ["The bands are r²SCAN's, corrected by a fit to HSE06's own levels at 33 k-points. Near the edges the fit misses a point that is left out of it by about 1 meV, on average.", "The bands have a gap of 2.86 eV, against a gap of 2.08 eV in r²SCAN with spin–orbit coupling.", "Within 0.3 eV of their bottom, the conduction bands have minima at Γ (one valley).", "The sums count the calculated bands' states within 1.2 eV of the band edges, with BoltzTraP2's limit on the Fermi function's argument (fd._FD_XMAX) set to 60. For the second set, our script finds the mean squared velocity at each energy in bins of 0.005 meV, on up to eight randomly shifted k-meshes.", "BoltzTraP2 interpolated the bands from 223 k-points that symmetry leaves distinct, and misses further points near the edges by about 1 meV. The crystal's lattice planes lie up to 9.2 Å apart, so each k-point near a band edge was put on a line of 12 across the zone, at right angles to those planes. As a check, the sums were repeated with lines of half as many, with other random shifts. That changes the given tables of Seebeck coefficients and conductivities by 1% or less, with a coefficient's size taken as at least 86 μV/K and at most 500.", "A null Seebeck coefficient at one doping is where the Fermi level would lie over 0.5 eV beyond the gap, which wasn't calculated."]}, "run_times": {"this_property": ["r²SCAN single point, 2 runs (22 atoms): 16 s (3×3×3 k-mesh) and 22 s (54 k-points) on 4 vCPUs (AMD EPYC).", "r²SCAN single point with band energies (22 atoms, 3×3×3 k-mesh, bands at 24 k-points): 13 s on 16 vCPUs (AMD EPYC).", "r²SCAN single point with band energies (22 atoms, 3×3×3 k-mesh, bands at 3 k-points): 19 s on 4 vCPUs (AMD EPYC).", "r²SCAN+SOC single point with band energies, 4 runs (22 atoms, 3×3×3 k-mesh): from 25 s (bands at 3 k-points) to 76 s (bands at 22 k-points) on 16 vCPUs (Intel Xeon), summing to 3.2 min.", "Gaussian-process model of a hybrid's correction to the bands, 3 runs: 1 s each on 4 vCPUs (AMD EPYC), summing to 3 s.", "HSE06+SOC single point with band energies, 5 runs (22 atoms, 9 k-points, bands at 6 k-points, light settings): 93 s to 5.1 min each on 32 vCPUs, summing to 15 min.", "r²SCAN+SOC single point with band energies, 2 runs (22 atoms, 3×3×3 k-mesh): 2.3 min (bands at 87 k-points) and 2.5 min (bands at 86 k-points) on 16 vCPUs (Intel Xeon).", "BoltzTraP2, band interpolation and Boltzmann transport, 2 runs (22 atoms, 8 bands): 5 s (150 irreducible k-points) and 7 s (223 irreducible k-points) on 4 vCPUs (AMD EPYC).", "BoltzTraP2, band interpolation and search for valleys (22 atoms, 8 bands, 56 irreducible k-points): 2 s on 4 vCPUs (AMD EPYC).", "Together these used 10 vCPU-hours."]}}